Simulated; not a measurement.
{"formula": "Ba4MgSi2N6", "space_group": "Fddd", "property": "spin–orbit splittings at the band edges", "method": {"name": "r²SCAN with spin–orbit coupling", "program": "dft", "known_error": "In our tests on 11 semiconductors with no atom heavier than tellurium, r²SCAN's split-off energies were typically 5% under the measured ones (in Carrier and Wei, arXiv:cond-mat/0403409), while its gaps are usually too narrow, and its spin splittings have had only one test against measurement (Sakano et al., arXiv:1205.3005)."}, "notes": ["The bands, and so the gap, were made self-consistent with spin–orbit coupling, with no atom moved.", "The crystal has an inversion, which with time reversal keeps every level twofold, so no band's spins are split.", "Coordinates of k are in the reciprocal axes of the conventional cell.", "The remaining notes are on the crystal's structure and ground state.", "The gap in r²SCAN is typically 20 to 30% too narrow, by our tests."], "values": {"r²SCAN_gap_without_the_coupling_eV": 1.93, "r²SCAN_gap_with_the_coupling_eV": 1.93, "valence_top_at": "near k = (0.47, 0.01, 0.41)", "conduction_bottom_at": "near k = (0.78, 0, 0)", "valence_spin_splitting_meV": 0, "valence_spin_splitting_coefficient_α_eV_Å": 0, "conduction_spin_splitting_meV": 0, "conduction_spin_splitting_coefficient_α_eV_Å": 0}, "structure": {"origin_choice": 2, "cell": {"a": 7.891, "b": 11.363, "c": 20.412}, "sites": [["Ba", "16g", 0.125, 0.125, 0.2938], ["Ba", "16g", 0.125, 0.125, 0.4749], ["Mg", "8a", 0.125, 0.125, 0.125], ["Si", "16e", 0.4671, 0.125, 0.125], ["N", "16f", 0.125, 0.5099, 0.125], ["N", "32h", 0.0855, 0.3705, 0.4431]], "relaxed_in": "r²SCAN", "starting_structure": "a calculated one from the Materials Project"}, "ground_state": {"method": "r²SCAN", "program": "dft", "energy_above_hull_meV_per_atom": 0, "magnetic_order": "none"}, "notes_on_the_results": {"notes": ["Without the coupling, neither edge is a threefold level that lies clear of the other bands, so no split-off energy is given."]}, "run_times": {"this_property": ["r²SCAN+SOC single point with band energies (26 atoms, 24 k-points, with a search for the band edges): 18 min on 16 vCPUs (AMD EPYC)."]}}